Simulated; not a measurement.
{"formula": "KLiMnS2", "space_group": "I-4m2", "property": "refractive index and optical absorption", "method": {"name": "r²SCAN by independent particles, moved to HSE06's gap, without excitons, local fields, phonons or spin–orbit coupling", "program": "dft", "known_error": "We have no test on magnets, and in our tests on 54 other crystals with direct gaps over 1.2 eV, it missed the refractive index measured below the gap by 3% on average."}, "notes": ["In a magnet one shift for all transitions is crude, and those within an ion's own shell, which colour many such crystals, are missing.", "The onsets share the error of HSE06's gap. In our tests on eight chalcogenides of divalent manganese, HSE06 missed the measured gap by 0.3 eV on average, and was about 1 eV too narrow in the one oxide.", "The remaining notes are on the crystal's structure and ground state.", "r²SCAN can choose the wrong magnetic order, or give one to a crystal that really has none."], "caution": "Some of these results are doubtful; see the notes after them.", "values": {"refractive_index_at_long_wavelengths": 2.03, "electronic_permittivity": 4.11, "refractive_index_at_589_nm": 2.1, "refractive_index_at_589_nm_by_polarisation": {"across c": 2.15, "along c": 2.01}, "birefringence_at_long_wavelengths": 0.116, "birefringence_at_589_nm": 0.144, "abbe_number": 18, "onset_of_direct_absorption_at_1_per_μm_eV": 3.92, "onset_above_band_gap_eV": 0.43, "onset_of_direct_absorption_at_10_per_μm_eV": 4.25, "direct_absorption_at_589_nm_per_μm": 0, "efficiency_of_an_ideal_solar_cell_0.5_μm_thick_by_direct_absorption_percent": 0.1}, "structure": {"cell": {"a": 4.023, "c": 13.163}, "sites": [["K", "2a", 0, 0, 0], ["Li", "2c", 0, 0.5, 0.25], ["Mn", "2d", 0, 0.5, 0.75], ["S", "4e", 0, 0, 0.3508]], "relaxed_in": "r²SCAN", "starting_structure": "a calculated one from the Materials Project"}, "ground_state": {"method": "r²SCAN", "program": "dft", "energy_above_hull_meV_per_atom": 0, "magnetic_order": "antiferromagnetic"}, "notes_on_the_results": {"notes": ["Every transition is moved up by 1.19 eV, which makes the least direct gap 3.90 eV, as in HSE06. The band gap in HSE06 is 3.49 eV, and without phonons nothing is absorbed between the two.", "The transition across r²SCAN's least direct gap is weak: its Kane energy 2|p|²/m is 0.02 eV, as a mean over polarisations (0.03 across c and 0.00 along c). The first transition at that point whose mean Kane energy is 1 eV or more lies 1.95 eV higher.", "Some polarisation reaches 1 per μm at 3.90 eV, and at 4.23 eV all of them do, a spread of 0.34 eV. By axis, it is first reached at 3.91 eV across c and 4.23 eV along c.", "Up to 11 eV, the mean ε₂, smoothed by 0.1 eV, has peaks of 5.6 at 4.7 eV, 4.2 at 6.4 eV and 5.7 at 9.2 eV.", "The order of its spins splits polarisations that the given structure makes alike, so the spread of the onsets is unsure, and the birefringence may owe something to that order.", "The remaining notes are on the crystal's structure and ground state.", "Without a U, the gap in r²SCAN of a compound with moments on an open d shell can be several times too narrow."]}, "run_times": {"this_property": ["HSE06 single point with band energies (10 atoms, 36 k-points, bands at 5 k-points, spin-polarised): 17 s on 16 vCPUs (AMD EPYC).", "r²SCAN single point with independent-particle optics (10 atoms, 200 k-points, 100-point k-mesh for the optics, 90 bands, k·p interpolation between the k-points, spin-polarised): 79 s on 4 vCPUs (AMD EPYC).", "r²SCAN single point with independent-particle optics (10 atoms, 200 k-points, 1 k-point for the optics, 30 empty bands, spin-polarised): 62 s on 4 vCPUs (AMD EPYC).", "Together these used 14 vCPU-minutes."]}}